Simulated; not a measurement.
{"material": "rutile TiO₂ with 4 Sb for Ti and 1 Ti vacancy in 16 formula units, in the lowest arrangement found, stress-free", "wanted": "its energy against competing phases", "series": ["rutile TiO₂ with 4 M for Ti and 1 Ti vacancy in 16 formula units, in the lowest arrangement found, stress-free: M changes", "rutile TiO₂ with n times 4 Sb for Ti and 1 Ti vacancy, in the lowest arrangement found, stress-free: the share changes"], "method": "Plane-wave PAW DFT in VASP 6.6.1 (a patched build, r10), at 0 K and without spin, in a neutral periodic cell, Ti₁₁Sb₄O₃₂. It has a cutoff of 600 eV, mostly the GW potentials, a correction for Pulay stress, and 8 k-points, moved a quarter of a step off Γ. The learned potential PET-MAD relaxed all 234 distinct arrangements of the added and missing atoms. It then searched for distortions from 222 shaken starts, and PBEsol relaxed its lowest 2 minima and went on from the lowest. The arrangements had two searches, of which the second and longer favoured symmetric ones, and replaced the first only if PBEsol put it 3 meV per formula unit lower. As the cell repeats, its added Sb atoms form endless rows of sites under 4.7 Å apart. Each functional relaxed the atoms and the lattice itself, and went on downhill wherever a vibration at Γ was unstable, alone or with a strain, whose stiffness was taken from the learned potential. So only distortions with this cell's period were tried. Each other phase has its own search and relaxations, in a cell and on a k-mesh of its own. The α-PbO₂-type cell had no test of its vibrations in DFT. HSE06's energies are for the r²SCAN+rVV10 structures, as PBEsol's on a fine k-mesh plus the hybrid's change from it on a coarse one.", "definitions": "A formula unit is that of the undoped host, TiO₂, with its share of any added or missing atoms. Energies have no zero-point or thermal part, and no surfaces. A cell's framework is the bonds of the cations on Ti's sites, up to 1.3 times each one's mean length. The cell counts as its phase while it keeps most of the ideal framework's bonds, gains few others, and keeps roughly its shape, so it may be tilted, distorted, or rebuilt around a dopant. Coordinations are Hoppe's effective ones.", "known_errors": ["Against measurements, where the first method is judged by marks that were set beforehand.", "The enthalpy from undoped rutile to anatase, brookite and α-PbO₂-type TiO₂, in r²SCAN+rVV10, PBEsol, the LDA and HSE06: 3 changes are off by 169%, 287%, 240% and 305% of their mean size (mark 50%); the sign is right in 0, 0, 0 and 0 of 3 (mark 100%). That misses.", "Every method here puts undoped anatase, brookite and α-PbO₂-type TiO₂ below rutile, though all three are measured to lie above it.", "In four cases, finer k-meshes moved these energies by up to 1.5 meV per formula unit (6% of that difference), and HSE06's by up to 4 meV (1% of that one).", "A doped cell is one arrangement, and not an average over them. So the arrangement, and the cell's shape, can decide the sign of a change, and of a trend with the share.", "The learned potential slightly favours polar forms. Of the first 135 cells that were searched again from another seed, two ended lower, by 1 and 4 meV per formula unit. "], "the anatase phase's energy over the rutile one's, in meV per formula unit": {"r²SCAN+rVV10": 111.8, "PBEsol": 48.1, "LDA": 83.4, "HSE06": 30.2, "methods_agree_on_the_sign": "yes"}, "the α-PbO₂-type phase's energy over the rutile one's, in meV per formula unit": {"r²SCAN+rVV10": 17.3, "PBEsol": 16.1, "LDA": 10.8, "HSE06": 30.5, "methods_agree_on_the_sign": "yes"}, "changes": {"from": "rutile TiO₂, stress-free", "the anatase phase's energy over the rutile one's, in meV per formula unit": {"r²SCAN+rVV10": 116.1, "PBEsol": 110.9, "LDA": 118.0, "HSE06": 121.5, "methods_agree_on_the_sign": "yes"}, "the α-PbO₂-type phase's energy over the rutile one's, in meV per formula unit": {"r²SCAN+rVV10": 43.9, "PBEsol": 38.5, "LDA": 39.3, "HSE06": 36.7, "methods_agree_on_the_sign": "yes"}}, "each_phase_in_r²SCAN+rVV10": {"rutile": {"space_group": "C2/m", "a_b_c_A": [4.627, 4.623, 2.99], "volume_per_formula_unit_A3": 31.97, "mean_bond_A_and_coordination": {"Sb": [1.978, 6.0], "Ti": [1.943, 5.6]}, "framework's_bonds": {"ideal": 90, "lost": 0, "new": 0}, "largest_shift_from_an_ideal_site_A": 0.14, "HSE06_gap_eV": 3.57}, "anatase": {"space_group": "P1", "a_b_c_A": [3.839, 3.812, 9.604], "volume_per_formula_unit_A3": 35.13, "mean_bond_A_and_coordination": {"Ti": [1.94, 5.7], "Sb": [1.971, 5.9]}, "framework's_bonds": {"ideal": 90, "lost": 0, "new": 0}, "largest_shift_from_an_ideal_site_A": 0.39, "HSE06_gap_eV": 4.16}, "α-PbO₂-type": {"space_group": "C2", "a_b_c_A": [4.58, 5.564, 4.953], "volume_per_formula_unit_A3": 31.55, "mean_bond_A_and_coordination": {"Ti": [1.931, 5.2], "Sb": [1.982, 5.9]}, "framework's_bonds": {"ideal": 90, "lost": 0, "new": 0}, "largest_shift_from_an_ideal_site_A": 0.19, "HSE06_gap_eV": 4.02}}, "run_times": ["a search with the learned potential PET-MAD, 3 runs (47 atoms): 221 to 585 s each on 16 vCPUs (AMD EPYC, Intel Xeon).", "a search with the learned potential PET-MAD, 3 runs (47 atoms): 522 to 602 s each on 32 vCPUs (AMD EPYC).", "PBEsol relaxation in VASP, 13 runs (47 atoms): 184 to 598 s each on 32 vCPUs (AMD EPYC, Intel Xeon).", "PBEsol forces on displaced atoms in VASP, 18 runs (47 atoms): 1,138 to 4,036 s each on 32 vCPUs (AMD EPYC, Intel Xeon).", "r²SCAN+rVV10 relaxation in VASP, 4 runs (47 atoms): 713 to 2,493 s each on 32 vCPUs (AMD EPYC, Intel Xeon).", "PBEsol permittivity and Born charges by perturbation theory in VASP, 3 runs (47 atoms): 2,563 to 5,330 s each on 32 vCPUs (AMD EPYC, Intel Xeon).", "r²SCAN+rVV10 forces on displaced atoms in VASP, 12 runs (47 atoms): 962 to 3,445 s each on 32 vCPUs (AMD EPYC, Intel Xeon).", "r²SCAN+rVV10 relaxation under constant forces in VASP, 2 runs (47 atoms): 1,854 to 3,659 s each on 32 vCPUs (AMD EPYC).", "r²SCAN+rVV10 levels on a fine mesh in VASP (47 atoms): 1,165 s on 32 vCPUs (Intel Xeon).", "PBEsol relaxation under constant forces in VASP (47 atoms): 816 s on 32 vCPUs (AMD EPYC).", "PBEsol levels on a fine mesh in VASP, 4 runs (47 atoms): 884 to 1,301 s each on 32 vCPUs (AMD EPYC).", "LDA relaxation in VASP, 3 runs (47 atoms): 138 to 674 s each on 32 vCPUs (AMD EPYC, Intel Xeon).", "LDA forces on displaced atoms in VASP, 9 runs (47 atoms): 196 to 1,852 s each on 32 vCPUs (AMD EPYC, Intel Xeon).", "LDA permittivity and Born charges by perturbation theory in VASP (47 atoms): 3,424 s on 32 vCPUs (AMD EPYC).", "LDA relaxation under constant forces in VASP (47 atoms): 911 s on 32 vCPUs (AMD EPYC).", "LDA levels on a fine mesh in VASP (47 atoms): 699 s on 32 vCPUs (AMD EPYC).", "HSE06 single point in VASP, 3 runs (47 atoms): 1,427 to 1,870 s each on 32 vCPUs (AMD EPYC, Intel Xeon).", "dielectric-dependent hybrid single point in VASP (47 atoms): 2,106 s on 32 vCPUs (AMD EPYC)."]}